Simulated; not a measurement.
{"formula": "K2BeSnS4", "space_group": "I-4", "property": "effective masses", "method": {"name": "r²SCAN+rVV10 without spin–orbit coupling or phonons, as the bare bands' conductivity masses, averaged over each edge's carriers at 300 K", "program": "The DFT code and BoltzTraP2 26.3.1", "known_error": "In our tests against HSE06 with spin–orbit coupling, r²SCAN's mean masses were 8% off for the electrons of 12 semiconductors and 13% off for the holes of nine, which were mostly too light."}, "notes": ["A carrier's mass is the harmonic mean over directions.", "The distance to the next band is the least at one k-point, among the states within 0.1 eV of the edge.", "The remaining notes are on the crystal's structure and ground state.", "The gap in r²SCAN+rVV10 is typically 20 to 30% too narrow, by our tests."], "values": {"electron_mass_mₑ": 0.63, "electron_masses_by_direction_mₑ": {"in the ab plane": 0.64, "along c": 0.61}, "electron_density_of_states_mass_mₑ": 0.57, "effective_density_of_conduction_states_at_300_K_per_cm3": 1.1e+19, "conduction_bottom_at": "Γ", "distance_to_the_next_conduction_band_eV": 1.17, "hole_mass_mₑ": 0.93, "hole_masses_by_direction_mₑ": {"in the ab plane": 1.3, "along c": 0.59}, "hole_density_of_states_mass_mₑ": 0.92, "effective_density_of_valence_states_at_300_K_per_cm3": 2.2e+19, "valence_top_at": "Γ", "distance_to_the_next_valence_band_eV": 0.53}, "structure": {"cell": {"a": 6.884, "c": 8.227}, "sites": [["K", "2a", 0, 0, 0], ["K", "2c", 0, 0.5, 0.25], ["Be", "2b", 0, 0, 0.5], ["Sn", "2d", 0, 0.5, 0.75], ["S", "8g", 0.1538, 0.2351, 0.6081]], "relaxed_in": "r²SCAN+rVV10", "starting_structure": "a calculated one from the Alexandria database"}, "ground_state": {"method": "r²SCAN+rVV10", "program": "dft", "energy_above_hull_meV_per_atom": 28, "magnetic_order": "none"}, "run_times": {"this_property": ["r²SCAN+rVV10 single point with band energies, 2 runs (8 atoms, 4×4×4 k-mesh): 10 s (bands at 3 k-points) and 13 s (bands at 46 k-points) on 4 vCPUs (Intel Xeon).", "r²SCAN+rVV10 single point with band energies, 4 runs (8 atoms, 4×4×4 k-mesh): from 5 s (bands at 104 k-points) to 13 s (bands at 153 k-points) on 16 vCPUs (Intel Xeon), summing to 39 s.", "BoltzTraP2, band interpolation and Boltzmann transport (8 atoms, 3 bands, 278 irreducible k-points): 11 s on 4 vCPUs (AMD EPYC).", "Together these used 13 vCPU-minutes."]}}